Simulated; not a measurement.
{"material": "MgCuSn", "structure_type": "space group F-43m", "space_group": "F-43m (216)", "method": "Plane-wave PAW DFT, on a perfect, fully ordered crystal. r²SCAN, PBEsol and RPBE each relaxed it at 0 K within its space group, and searched its primitive cell for a lower electronic or magnetic state. Each keeps its own lattice. The main method is r²SCAN, whose lattice and moments any further method takes, with no such search. Spin–orbit coupling is left out unless it's named. Each film or square line is a flawless single crystal at 295 K, with the bulk's bands, and with walls that are assumed to scatter every electron diffusely. Grain boundaries, liners, surface states and confinement are left out, so the narrowest widths only show that model's limit. It's solved in the relaxation-time approximation, in which each state takes the transport time of the nearest patch of the Fermi surface in the bulk's full Boltzmann solution for scattering by phonons. A mean is over 192 evenly spread orientations, as for long grains in series.", "lab_check": "This model passed its lab check on elemental metals' films. With diffuse faces the main method differed from 16 measured rises in resistivity of thin single-crystal films, of 6 elemental metals and nearly all from one laboratory, by 39% on average (12 too low), where our limit for passing is 50%, and gave about half of the one magnet's. It differed from 12 less certain values by a factor of 1.5 on average. An earlier study of this model missed a stricter limit on more films. Lines are unchecked. No compound has a firm check.", "conventional_cell_by_method": {"r²SCAN": {"a_A": 6.178}, "PBEsol": {"a_A": 6.1541}, "RPBE": {"a_A": 6.3156}}, "primitive_cell_in_r²SCAN": {"vectors_A": [[0.0, 3.089, 3.089], [3.089, 0.0, 3.089], [3.089, 3.089, 0.0]], "fractional_sites": [["Mg", 0.0, 0.0, 0.0], ["Cu", 0.25, 0.25, 0.25], ["Sn", 0.5, 0.5, 0.5]]}, "largest_difference_from_a_fuller_solution_on_the_Cartesian_axes_at_5_to_20_nm_percent": {"r²SCAN": 1.3, "PBEsol": 1.4, "RPBE": 1.3, "r²SCAN with spin–orbit coupling": 1.2}, "widths_nm": [2, 3, 4, 5, 7, 10, 15, 20, 30, 50], "mean_resistivity_uohm_cm": {"r²SCAN": {"bulk": 5.77, "film": [26.9, 20.7, 17.4, 15.3, 12.8, 10.8, 9.18, 8.32, 7.43, 6.73], "line": [56.6, 39.9, 31.5, 26.4, 20.6, 16.1, 12.6, 10.8, 9.07, 7.67]}, "PBEsol": {"bulk": 5.44, "film": [26.2, 20.2, 16.9, 14.9, 12.4, 10.4, 8.81, 7.96, 7.09, 6.39], "line": [55.7, 39.3, 30.9, 25.9, 20.1, 15.7, 12.2, 10.5, 8.71, 7.32]}, "RPBE": {"bulk": 6.72, "film": [29.2, 22.6, 19.1, 16.8, 14.2, 12.0, 10.3, 9.38, 8.45, 7.71], "line": [60.2, 42.6, 33.8, 28.4, 22.3, 17.6, 13.9, 12.0, 10.2, 8.69]}, "r²SCAN with spin–orbit coupling": {"bulk": 6.07, "film": [27.8, 21.4, 18.0, 15.9, 13.3, 11.2, 9.55, 8.67, 7.76, 7.05], "line": [58.0, 41.0, 32.4, 27.2, 21.2, 16.6, 13.0, 11.2, 9.43, 8.0]}}, "least_and_most_of_the_orientations_tried_in_r²SCAN_uohm_cm": {"film": {"5 nm": [12.7, 17.3], "10 nm": [9.63, 11.7], "20 nm": [7.78, 8.69]}, "line": {"5 nm": [21.2, 28.7], "10 nm": [13.9, 17.1], "20 nm": [9.97, 11.2]}}, "by_top_face_in_r²SCAN_uohm_cm": {"(001), with the current along [110]": {"film": {"5 nm": 15.5, "10 nm": 11.2, "20 nm": 8.57}, "line": {"5 nm": 28.3, "10 nm": 16.8, "20 nm": 11.1}}, "(001), with the current at right angles to [110]": {"film": {"5 nm": 15.5, "10 nm": 11.2, "20 nm": 8.57}, "line": {"5 nm": 28.3, "10 nm": 16.8, "20 nm": 11.1}}, "(110), with the current along [1-10]": {"film": {"5 nm": 12.7, "10 nm": 9.63, "20 nm": 7.78}, "line": {"5 nm": 28.3, "10 nm": 16.8, "20 nm": 11.1}}, "(110), with the current at right angles to [1-10]": {"film": {"5 nm": 13.8, "10 nm": 10.2, "20 nm": 8.12}, "line": {"5 nm": 25.4, "10 nm": 15.9, "20 nm": 10.9}}, "(111), with the current along [10-1]": {"film": {"5 nm": 16.9, "10 nm": 11.4, "20 nm": 8.51}, "line": {"5 nm": 28.7, "10 nm": 17.1, "20 nm": 11.2}}, "(111), with the current at right angles to [10-1]": {"film": {"5 nm": 16.9, "10 nm": 11.4, "20 nm": 8.51}, "line": {"5 nm": 26.4, "10 nm": 16.0, "20 nm": 10.7}}}, "mean_resistivity_of_a_10_nm_line": {"range_across_methods_as_percent_of_their_mean": 11.0, "over_copper's_in_the_same_functional": {"r²SCAN": 1.98, "PBEsol": 1.96, "RPBE": 2.02, "r²SCAN with spin–orbit coupling": 2.05}}, "mean_resistivity_of_a_5_nm_line": {"range_across_methods_as_percent_of_their_mean": 9.4, "over_copper's_in_the_same_functional": {"r²SCAN": 1.82, "PBEsol": 1.81, "RPBE": 1.84, "r²SCAN with spin–orbit coupling": 1.87}}, "run_times": ["r²SCAN relaxation of the crystal, with a search for lower electronic states, in the DFT code (3 atoms): 13 s on 32 vCPUs (AMD EPYC).", "PBEsol relaxation of the crystal, with a search for lower electronic states, in the DFT code (3 atoms): 16 s on 32 vCPUs (AMD EPYC).", "RPBE relaxation of the crystal, with a search for lower electronic states, in the DFT code (3 atoms): 13 s on 32 vCPUs (AMD EPYC).", "r²SCAN phonons and phonon-limited resistivity, in the DFT code (3 atoms): 42 s on one H100.", "PBEsol phonons and phonon-limited resistivity, in the DFT code (3 atoms): 65 s on one H100.", "RPBE phonons and phonon-limited resistivity, in the DFT code (3 atoms): 218 s on 32 vCPUs (AMD EPYC 9755).", "r²SCAN with spin–orbit coupling phonons and phonon-limited resistivity, in the DFT code (3 atoms): 1,318 s on 32 vCPUs (AMD EPYC 9755)."]}